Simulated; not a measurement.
{"formula": "Pb2CeCl8", "space_group": "C2/m", "property": "band gap", "method": {"name": "HSE06, without phonons or spin–orbit coupling, but for the values that name the coupling", "program": "dft", "known_error": "In our three tests on gaps that end in an empty f level, HSE06 without spin–orbit coupling lay 0 to 1.1 eV above the measured optical gap."}, "notes": ["HSE06's band edges were sought on its k-mesh, at points where the ground state's bands lie at or near their edges, and where its own levels pointed to a narrower gap. So a place that symmetry doesn't fix is usually taken from those bands, and is only rough.", "The change that spin–orbit coupling makes to the gap is from HSE06 made self-consistent with it.", "In our tests on five halides of Tl or Pb, HSE06's gap with the coupling was 0.4 to 1.0 eV narrower than the measured one.", "Coordinates of k are in the reciprocal axes of the conventional cell."], "caution": "The crystal's structure or ground state is in some doubt; see the notes after the results.", "structure": {"cell": {"a": 12.115, "b": 9.151, "c": 6.154, "beta": 108.23}, "sites": [["Pb", "4i", 0.3466, 0, 0.5925], ["Ce", "2a", 0, 0, 0], ["Cl", "4i", 0.126, 0, 0.7352], ["Cl", "4i", 0.4159, 0, 0.2002], ["Cl", "8j", 0.1481, 0.1965, 0.248]], "relaxed_in": "r²SCAN+rVV10", "starting_structure": "a calculated one from the Alexandria database"}, "values": {"band_gap_eV": 2.46, "gap_type": "indirect, but nearly direct", "valence_top_at": "near k = (0, 0.48, 0)", "conduction_bottom_at": "zone-boundary point k = (1, 0, −0.5)", "least_direct_gap_eV": 2.49, "least_direct_gap_at": "Γ", "band_gap_with_spin_orbit_eV": 2.34, "gap_type_with_spin_orbit": "indirect", "least_direct_gap_with_spin_orbit_eV": 2.38}, "ground_state": {"method": "r²SCAN+rVV10", "program": "dft", "energy_above_hull_meV_per_atom": 52, "band_gap_eV": 1.38, "band_gap_with_spin_orbit_eV": 1.31, "magnetic_order": "none"}, "notes_on_the_results": {"notes": ["The remaining notes are on the crystal's structure and ground state.", "The crystal's relaxation moved far from the starting structure.", "The crystal's strongest bonds, judged by their lengths, formed layers before its relaxation, and now form a three-dimensional network."]}, "run_times": {"this_property": ["HSE06 single point with band energies, 2 runs (11 atoms): 66 s (12 k-points, bands at 3 k-points) and 3.5 min (60 k-points, bands at 5 k-points) on 16 vCPUs (Intel Xeon).", "HSE06+SOC single point with band energies (11 atoms, 12 k-points, bands at 3 k-points): 4.2 min on 16 vCPUs (Intel Xeon).", "Together these used 2.4 vCPU-hours."]}}